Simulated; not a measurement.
{"formula": "GaAl2N3", "space_group": "Cm", "property": "surface energy and band edges", "of": {"face": "(2 0 -1)", "terminations": ["Ga2Al, with 3 N at 0.64 Å beneath it as cut", "3 N, with 3 Al at 0.58 Å beneath it as cut"]}, "method": {"name": "r²SCAN on a slab", "program": "dft"}, "notes": ["The cut breaks 7.9 Ga–N (1.96 Å) and 3.9 Al–N (1.91 Å) bonds per nm², for the two new faces together.", "The slab's two sides differ, so its energy and stress are their means, and any pair of numbers is in the order of the terminations.", "The slab is bare and stoichiometric. A learned potential (PET-OMat) chose its cut.", "The remaining notes are on the crystal's structure and ground state.", "The gap in r²SCAN is typically 20 to 30% too narrow, by our tests."], "caution": "Some of these results are doubtful; see the notes after them.", "values": {"mean_surface_energy_J_per_m2": null, "ionisation_energy_eV": null, "electron_affinity_eV": null}, "structure": {"cell": {"a": 11.475, "b": 3.131, "c": 7.414, "beta": 104.81}, "sites": [["Ga", "2a", 0, 0, 0], ["Ga", "2a", 0.3325, 0, 0.6641], ["Al", "2a", 0.0556, 0, 0.6086], ["Al", "2a", 0.3866, 0, 0.2773], ["Al", "2a", 0.6655, 0, 0.3325], ["Al", "2a", 0.7208, 0, 0.945], ["N", "2a", 0.1281, 0, 0.8691], ["N", "2a", 0.1785, 0, 0.4785], ["N", "2a", 0.4621, 0, 0.5367], ["N", "2a", 0.5144, 0, 0.1574], ["N", "2a", 0.7913, 0, 0.2067], ["N", "2a", 0.8451, 0, 0.8202]], "relaxed_in": "r²SCAN", "starting_structure": "a calculated one from the Materials Project", "slab": {"atoms": 48, "thickness_A": 20.2, "surface_cell": {"a": 3.13, "b": 8.28, "gamma": 79.1}}}, "ground_state": {"method": "r²SCAN", "program": "dft", "energy_above_hull_meV_per_atom": 6, "magnetic_order": "none"}, "notes_on_the_results": {"notes": ["As cut, the slab has an electric field inside, from a polar cut or from charge that passes between its sides, and it wasn't relaxed. Another termination of this face needn't have one. Such a field tilts a slab's levels, and makes its energy depend on its thickness. So its figures are unreliable, and none is given as a value."], "on_the_method": {"known_error": "None applies, since it gives no value."}}, "run_times": {"this_property": ["The learned potential PET-OMat, first guess at the structure, which DFT may not use (12 atoms): 5 s on 4 vCPUs (AMD EPYC).", "The learned potential PET-OMat, screening and relaxations of candidate slabs, 4 runs (at most 128 atoms): from 47 s (1 face) to 11 min (14 faces) on 16 vCPUs (AMD EPYC), summing to 16 min.", "r²SCAN single point, 16 runs: from 10 s (24 atoms, 28 k-points, cell with vacuum) to 2.8 min (48 atoms, 126 k-points, cell with vacuum) on 16 vCPUs (AMD EPYC), summing to 13 min.", "r²SCAN single point, 7 runs: from 8 s (12 atoms, 108 k-points) to 54 s (48 atoms, 12 k-points, cell with vacuum) on 4 vCPUs, summing to 2.8 min.", "r²SCAN relaxation in a fixed cell, 2 runs (48 atoms, cell with vacuum): 58 s (6 k-points, 5 steps) and 65 s (12 k-points, 4 steps) on 4 vCPUs.", "r²SCAN relaxation in a fixed cell, 5 runs (cell with vacuum): from 14 s (24 atoms, 18 k-points, 6 steps) to 62 s (36 atoms, 84 k-points, 5 steps) on 16 vCPUs (AMD EPYC), summing to 2.7 min.", "r²SCAN single point with band energies, 2 runs (72 atoms, cell with vacuum): 69 s (14 k-points, bands at 23 k-points) and 81 s (12 k-points, bands at 29 k-points) on 16 vCPUs (AMD EPYC).", "r²SCAN single point with band energies, 2 runs (12 atoms, bands at 1 k-point): 7 s (48 k-points) and 7 s (60 k-points) on 4 vCPUs (AMD EPYC).", "HSE06 single point (12 atoms, 48 k-points): 13 s on 16 vCPUs (AMD EPYC).", "HSE06 single point, 3 runs (cell with vacuum): from 3.8 min (48 atoms, 4 k-points) to 7.6 min (48 atoms, 6 k-points) on 16 vCPUs (AMD EPYC), summing to 18 min.", "Together these used 14 vCPU-hours.", "These runs were for 5 cuts of its faces together."]}}